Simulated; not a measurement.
{"material": "amorphous Si₈₈B₆Ca₆ oxynitride with 68% N", "nominal_atomic_percent": {"B": 2.47, "Ca": 2.47, "N": 39.96, "O": 18.81, "Si": 36.28}, "how_its_cells_were_made": "The learned potential PET-MAD-S 1.6 cooled 6 melts of about 102 atoms (starting temperature 4000 to 4300 K) at 110 to 120 K/ps, with its pressure corrected to DFT's, to 45% of their starting temperature, and then to 300 K in a few ps. VASP, in r²SCAN+rVV10 without spin, then relaxed each glass's atoms and volume at 0 K. Springs kept the hot anions from pairing. So fast a quench leaves more disorder than a real glass has, and the composition may really crystallise or unmix.", "cell": "Number 2 of 6. One cell's values scatter about the glass's.", "atoms_in_the_cell": {"B": 2, "Ca": 3, "N": 40, "O": 20, "Si": 37}, "structure": {"method": "A learned potential's quench, last relaxed in r²SCAN+rVV10 by our DFT code.", "cubic_cell_side_angstrom": 10.668, "positions_angstrom": {"B": [[4.12, 3.62, 7.81], [1.87, 4.2, 6.33]], "Ca": [[4.19, 7.11, 4.04], [0.48, 6.26, 1.15], [6.24, 7.26, 8.06]], "N": [[1.38, 2.82, 3.11], [6.48, 1.89, 3.95], [2.43, 5.24, 2.08], [9.94, 1.56, 4.5], [7.19, 5.78, 6.5], [6.16, 3.58, 2.28], [4.67, 4.8, 0.23], [5.85, 1.31, 0.2], [2.99, 8.67, 9.19], [7.25, 8.23, 1.92], [5.04, 4.85, 7.98], [8.71, 8.14, 10.05], [9.23, 7.6, 7.37], [2.06, 9.31, 6.56], [7.33, 5.72, 0.78], [3.23, 3.57, 6.7], [8.47, 3.7, 4.25], [7.97, 1.14, 5.98], [1.68, 0.63, 5.19], [8.8, 5.63, 8.77], [8.65, 10.3, 8.21], [8.1, 10.26, 0.26], [6.38, 10.63, 2.17], [8.39, 2.07, 1.64], [0.59, 7.09, 9.38], [2.2, 4.95, 4.95], [0.5, 1.87, 0.42], [0.89, 1.33, 7.94], [2.8, 9.02, 3.55], [10.08, 9.99, 6.09], [9.31, 1.66, 9.57], [9.62, 4.25, 0.34], [4.49, 2.73, 8.9], [3.9, 9.89, 0.89], [1.05, 4.51, 7.62], [4.59, 8.3, 6.64], [0.29, 9.94, 9.69], [1.57, 8.4, 1.03], [9.29, 2.8, 7.17], [8.44, 9.74, 3.9]], "O": [[5.39, 0.28, 5.91], [8.39, 6.27, 3.4], [9.71, 5.51, 5.75], [0.89, 3.05, 5.8], [4.72, 10.6, 8.93], [6.81, 1.55, 8.33], [2.82, 2.89, 0.81], [0.03, 5.21, 3.33], [2.21, 5.15, 10.01], [5.74, 6.15, 2.58], [4.2, 1.43, 2.43], [5.85, 8.87, 4.25], [2.57, 6.67, 7.6], [4.02, 3.16, 4.09], [6.07, 3.05, 6.26], [1.86, 0.41, 2.07], [7.18, 8.98, 6.51], [5.86, 8.56, 10.11], [4.96, 5.24, 5.31], [6.99, 3.89, 9.75]], "Si": [[3.71, 4.22, 5.22], [0.9, 1.94, 4.47], [7.04, 9.43, 3.16], [4.34, 9.4, 9.97], [8.41, 1.38, 8.03], [1.6, 5.81, 8.63], [2.34, 9.79, 4.91], [1.58, 4.56, 3.36], [6.38, 1.56, 5.6], [3.09, 8.25, 7.47], [8.8, 9.18, 6.96], [2.45, 9.53, 1.9], [7.35, 8.72, 0.3], [0.91, 0.01, 6.7], [3.0, 4.51, 0.66], [8.73, 5.97, 7.0], [0.3, 2.94, 7.42], [5.46, 1.35, 9.22], [7.33, 0.85, 1.03], [1.4, 8.59, 10.04], [0.29, 1.02, 9.59], [5.99, 4.7, 6.52], [7.33, 6.63, 2.24], [9.57, 7.14, 8.99], [9.13, 0.12, 4.9], [1.71, 1.97, 1.61], [9.21, 9.83, 9.74], [7.58, 2.85, 2.99], [5.71, 9.32, 5.87], [5.13, 2.53, 3.16], [5.88, 4.97, 1.39], [8.27, 4.85, 10.23], [9.31, 5.2, 4.21], [9.58, 2.59, 0.4], [8.93, 2.54, 5.49], [5.4, 4.1, 9.49], [4.96, 0.43, 1.41]]}}, "density": {"method": "The volume that VASP's r²SCAN+rVV10 gave after the learned potential's quench.", "known_error": "It was 4% from the measured density (root mean square) in 45 oxide glasses and dense films.", "g_per_cm3": 2.82}, "thermal_conductivity": {"method": "Calculated by the harmonic theory of Allen and Feldman, in r²SCAN+rVV10 without spin, by our plane-wave PAW DFT code. That relaxed the cell's atoms again at its volume, to 0.003 eV/Å, and found its force constants by perturbation theory, at 500 eV and Γ. They were interpolated to 4×4×4 wavevectors, with the long-ranged forces of the Born charges. A mode's diffusivity sums its couplings to the others by the heat flux, and we gave that sum's delta function a Gaussian's standard deviation of 1.7 meV, which is four spacings of the lower half of the modes. The modes have Bose–Einstein statistics, and the structure is frozen at every temperature. Anharmonicity, the long free paths of sound waves, any electrons' heat and a film's interfaces are left out.", "known_error": "It usually reads low, and it failed its check on films. For about 55 bulk oxide glasses at room temperature, it gave a median 0.8 of the measured value, and 0.65 to 1.1 for eight in ten. About a quarter of those were measured as diffusivities, which we multiplied by our own heat capacities. For 19 oxide and nitride films the median was 0.8 too, but that range was 0.5 to 1.6, and it predicted the changes between one laboratory's films no better than assuming none. In–Zn and In–Ga–Zn oxides read 0.45 to 0.75, and no oxide of Hf or Zr could be checked. Other temperatures are nearly unchecked, and the cold values can be much lower still, as Si₃N₄'s was at 100 K.", "cautions": ["Some of these results are doubtful; see the notes after them."], "at_300_k_w_per_m_k": 1.16, "along_x_y_and_z_at_300_k_w_per_m_k": [1.09, 1.08, 1.31], "by_temperature_w_per_m_k": {"100 K": 0.445, "150 K": 0.702, "200 K": 0.899, "250 K": 1.05, "300 K": 1.16, "400 K": 1.31, "500 K": 1.4, "600 K": 1.46}, "notes_on_the_results": {"cautions": ["In this cell, halving or doubling the Gaussian changes the value at 100 K by 13%."]}}, "dielectric_response": {"method": "Perturbation theory in r²SCAN+rVV10 by our DFT code, on a shifted 2×2×2 mesh, with the ions' part from the harmonic modes at Γ. One soft mode can dominate that part in a cell.", "known_error": "These weren't themselves checked against measurements. In 356 oxide cells both constants were a median 2% above those of a method in VASP, whose static constant erred by about 25% against measured oxides. That one was 1.6 to 1.8 times too high for five of nine films with much La or Zr, and only 0.4 to 0.6 of the four highest measured constants, those of Nb₂O₅, SrTa₂O₆, LaLuO₃ and a bismuth borate.", "electronic_dielectric_constant": 3.44, "static_dielectric_constant": 7.63, "mean_born_charges_e": {"B": 2.27, "Ca": 2.5, "N": -2.27, "O": -1.99, "Si": 3.21}}, "run_times": ["r²SCAN+rVV10 relaxation, perturbation theory with a field and Allen–Feldman sums in our DFT code (102 atoms): 454 s on 16 vCPUs (AMD EPYC)."]}